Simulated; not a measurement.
{"formula": "TlSbTeSe", "space_group": "R3m", "property": "spin–orbit splittings at the band edges", "method": {"name": "r²SCAN with spin–orbit coupling", "program": "dft", "known_error": "In our tests on 11 semiconductors with no atom heavier than tellurium, r²SCAN's split-off energies were typically 5% under the measured ones (in Carrier and Wei, arXiv:cond-mat/0403409), while its gaps are usually too narrow, and its spin splittings have had only one test against measurement (Sakano et al., arXiv:1205.3005)."}, "notes": ["The bands, and so the gap, were made self-consistent with spin–orbit coupling, with no atom moved.", "The remaining notes are on the crystal's structure and ground state.", "Without spin–orbit coupling, a narrow gap in r²SCAN+rVV10 of a compound of Sb, Te, Hg or Tl can be too wide as well as too narrow.", "With spin–orbit coupling a gap in r²SCAN+rVV10 is usually too narrow, so it needn't be nearer the real one than the gap without."], "values": {"r²SCAN_gap_without_the_coupling_eV": 0.19, "r²SCAN_gap_with_the_coupling_eV": 0.0}, "structure": {"cell": {"a": 4.296, "c": 23.159}, "sites": [["Tl", "3a", 0, 0, 0], ["Sb", "3a", 0, 0, 0.4853], ["Te", "3a", 0, 0, 0.2274], ["Se", "3a", 0, 0, 0.75]], "relaxed_in": "r²SCAN+rVV10", "starting_structure": "a calculated one from the Open Quantum Materials Database"}, "ground_state": {"method": "r²SCAN+rVV10", "program": "dft", "energy_above_hull_meV_per_atom": 5, "magnetic_order": "none"}, "notes_on_the_results": {"notes": ["With the coupling any gap is under 0.05 eV in this functional, so there are no band edges to tell of.", "HSE06 with the coupling keeps a gap, of 0.09 eV."]}, "run_times": {"this_property": ["r²SCAN single point, 2 runs (4 atoms): 6 s (81 k-points) and 13 s (392 k-points) on 4 vCPUs (Intel Xeon).", "r²SCAN single point with band energies, 3 runs (4 atoms, 196 k-points): from 9 s (bands at 14 k-points) to 24 s (bands at 150 k-points) on 4 vCPUs (Intel Xeon), summing to 43 s.", "r²SCAN+SOC single point with band energies (4 atoms, 196 k-points, with a search for the band edges over many further k-points): 25 s on 16 vCPUs (Intel Xeon).", "Together these used 11 vCPU-minutes."]}}